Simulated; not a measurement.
{"formula": "Ca2Rh", "space_group": "Fm-3m", "property": "vacancy", "of": {"defect": "Rh vacancy", "charge": 0}, "method": {"name": "r²SCAN supercell, relaxed in a fixed cell", "program": "dft", "known_error": "In 25 pure metals the vacancy's energy was 0.3 eV from the measured one on average and up to 1.1 eV off; no alloy or metallic compound was checked, and of magnetic compounds only two oxides, whose O vacancies were 0.3 and 0.9 eV too high."}, "notes": ["It is in a supercell of 48 atoms that repeats every 11.9 Å.", "In the compound the chemical potential of Rh is at most its element's, and wherever it is lower, the vacancy costs less by as much.", "The remaining notes are on the crystal's structure and ground state.", "A real form can lie above another if it is made at high pressure or temperature. DFT can also misrank two forms, as r²SCAN puts rutile above anatase, and hcp Co above bcc."], "caution": "Some of these results are doubtful; see the notes after them.", "structure": {"cell": {"a": 6.878}, "sites": [["Ca", "8c", 0.25, 0.25, 0.25], ["Rh", "4a", 0, 0, 0]], "relaxed_in": "r²SCAN", "starting_structure": "a calculated one from the Materials Project"}, "values": {"formation_energy_with_its_atom_put_in_its_element_eV": 0.7, "the_same_with_no_atom_moved_eV": 1.07, "element_as": "fcc Rh (space group Fm-3m)", "change_of_net_moment_muB": 0.0}, "ground_state": {"method": "r²SCAN", "program": "dft", "energy_above_hull_meV_per_atom": 118, "magnetic_order": "none"}, "notes_on_the_results": {"notes": ["The energy with no atom moved is rough, since it adds the gain by relaxing as found on the relaxation's coarser k-points.", "Relaxing moves the nearest atoms: 8 Ca by 0.15 Å outwards.", "The final run's finer k-points raised the vacancy's energy by 0.08 eV, which is included. A learned potential (PET-OMat) gave DFT its first guess, and found no other low minimum by pushing the atoms around this vacancy.", "The remaining notes are on the crystal's structure and ground state.", "Another structure of this formula, one from Alexandria in space group I4/mcm, lies 101 meV per atom below the crystal."]}, "run_times": {"this_property": ["The learned potential PET-OMat, relaxations of a supercell with a vacancy (47 atoms, 1 defect position): 21 s on 16 vCPUs (AMD EPYC).", "r²SCAN relaxation in a fixed cell, 2 runs (3×3×3 k-mesh): 10 s (47 atoms, 5 steps) and 14 s (48 atoms, 3 steps) on 16 vCPUs.", "r²SCAN single point, 4 runs (47 atoms): from 14 s (5×5×5 k-mesh) to 51 s (3×3×3 k-mesh, spin-polarised) on 16 vCPUs, summing to 1.9 min.", "r²SCAN single point, 2 runs (3 atoms): 5 s (432 k-points) and 8 s (2,000 k-points) on 4 vCPUs (Intel Xeon).", "Together these used 42 vCPU-minutes.", "Its runs, timed or not, include those on the perfect crystal, but not any shared ones behind its element's energy."]}}